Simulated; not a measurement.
{"formula": "Ti", "space_group": "P6/mmm", "property": "barrier to an atom's migration", "of": {"atom": "Ti", "mechanism": "vacancy", "path": "the easiest"}, "method": {"name": "r²SCAN in a supercell, on paths from nudged elastic bands in the learned potential PET-OMat", "program": "The DFT code, with UPET 0.3.1 and ASE 3.30 for the paths", "known_error": "For vacancies in eight pure metals in our tests, plain r²SCAN missed measured barriers by 0.12 eV on average."}, "notes": ["The barrier is the least energy, above the lowest form of one isolated vacancy, at which the hops that were found join into an endless path. The energy to make the vacancy, its binding to other defects, and zero-point motion are left out.", "The supercell has 48 atoms and repeats every 9.2 Å, with the crystal's lattice held. The vacancy is neutral, since the crystal is a metal.", "The potential's own figures and the hops' lengths come from structures that the learned potential PET-OMat relaxed and DFT didn't. The potential was trained on PBE.", "An element's sites are numbered in the order in which the structure lists them.", "The search follows a limited number of forms and hops, and can miss a lower path.", "Fixed settings of the search for hops, unless a run says otherwise: BFGS relaxes the defect's forms to 0.015 eV/Å or for 150 steps, whichever comes first. Each hop is first relaxed halfway along, in up to 5 of the roomiest ways past the atoms in between. Only hops that may bear on a barrier, and a few more, get a band, by one of those ways. Another way gets one only if its middle lies below that band's top, so a lower way can be missed. A band starts with 5 to 9 images between its ends, and has springs of 1 eV/Å² and the improved tangent. FIRE moves it to 0.3 eV/Å or for 25 steps, and then, with its top image climbing and looser limits for the others, to 0.04 eV/Å or for 80 steps. A band that passes a resting place is split there. A top image that hasn't settled is then moved on its own, by BFGS. A hop is given up if its ends relax to other places, if over 0.12 eV/Å is left on its top image, or if an atom jumps over 2.2 Å between images. In a larger cell BFGS relaxes each form and saddle to 0.01 eV/Å or for 110 steps, with a saddle kept from moving along its band. Any band still running 120 minutes into the search is stopped, and so is any relaxation at 180 minutes.", "Fixed settings of DFT's correction of a hop: it takes up to 10 quasi-Newton steps, which start from the potential's force constants and move no atom over 0.2 Å. They end once the next is predicted to change the energy by under 0.02 eV, or 0.06 after the last that is allowed, and that change is added. A saddle whose first forces reach 0.15 eV/Å (rms) is also tested by a step off it, if any step is left."], "caution": "Some of these results are doubtful; see the notes after them.", "structure": {"cell": {"a": 4.604, "c": 2.802}, "sites": [["Ti", "1a", 0, 0, 0], ["Ti", "2d", "1/3", "2/3", 0.5]], "relaxed_in": "r²SCAN", "starting_structure": "a calculated one from the Materials Project"}, "values": {"barrier_eV": 0.29, "path_crosses_the_crystal": "along c", "hops_calculated_in_DFT": [{"between": "the split form on Ti2/Ti2 and Ti2", "length_Å": 1.39, "direction": "along c", "saddle_above_the_lowest_form_eV": 0.29}], "energy_above_the_lowest_form_eV": {"the split form on Ti2/Ti2": 0.0, "Ti2": 0.22}, "neighbours_of_the_moving_atom": {"at_the_limiting_saddle": "9 Ti at 2.73 to 3.08 Å", "nearest_other_atom_there": "Ti at 3.27 Å", "nearest_Ti_there_had_they_not_moved": "2.72 to 3.46 Å", "nearest_Ti_when_it_is_on_its_lattice_site": "11 at 2.66 to 3.00 Å"}, "by_the_learned_potential_alone": {"barrier_without_size_correction_eV": 0.09, "energies_along_the_limiting_hop_without_size_correction_eV": [0.0, 0.01, 0.02, 0.06, 0.09, 0.04, 0.01], "limiting_hop_bows_by_Å": 0.0}}, "ground_state": {"method": "r²SCAN", "program": "dft", "energy_above_hull_meV_per_atom": 0, "magnetic_order": "ferrimagnetic", "kind_of_order_is_decided_in_this_method": false}, "notes_on_the_results": {"notes": ["As the potential relaxes it in this supercell, without DFT, the vacancy is split, with one Ti between two empty sites, Ti2 and Ti2, that lie 2.80 Å apart (that Ti has 9 Ti at 2.83 Å). It is as low at Ti2 and 1.13 eV higher at Ti1.", "The barrier isn't corrected for the strain between the defect and its periodic copies, which is often worth 0.1 eV. The potential's correction, from a cell of 288 atoms (15.9 Å), wasn't applied, since the potential misses r²SCAN's energy for a form or saddle here by over 0.2 eV.", "The supercell's net moment is 2.9 μB with the vacancy at rest, and 3.9 at the saddle, where the moving Ti has 0.0. Each was started from one pattern of spins, and other states of the spins or orbitals, which weren't searched, could shift the barrier. Hops that differ only in the spins of their two sites count as one, so another of them may be lower.", "On the potential's vacancy and saddle, r²SCAN found forces of 0.10 eV/Å (rms). Relaxing them in r²SCAN moved atoms by up to 0.08 Å. That took 1 step for the vacancy and 3 steps for the saddle.", "Of 10 candidate hops, the potential has a finished band for 5. With no correction for the cell's size, it has the limiting hop's top at 0.09 eV. The lowest hops that this calculation left to the potential are one from Ti2 to Ti2, of 2.66 Å along ⟨1 −1 0⟩, with its top at 0.30 eV; one from the split form on Ti2/Ti2 to Ti2, in which 2 atoms move, but not in step, by 2.66 and 1.39 Å, at 0.31 eV. Those with no finished band include one from the split form on Ti2/Ti2 to Ti1, in which 2 atoms move, by 3.00 and 1.39 Å, whose roughly relaxed middle lies at 1.22 eV.", "Joining hops into one network in all three directions takes 0.57 eV, by a calculation that rests partly on structures which only the potential relaxed.", "For such a defect a potential can be much farther from DFT than for a simple ion in a salt. The saddle that limits the potential's easiest path in the larger cell lies there at 0.20 eV, against 0.09 eV in the supercell, so the cell's size may matter more than usual. PET-OMat takes no spins as input, and learned mostly from parallel ones.", "In the supercell the potential has 0.09 eV for the saddle that limits its own easiest path, and on the same structures, with no atom moved, a second potential, MACE-MPA-0, has 0.05 eV.", "The remaining notes are on the crystal's structure and ground state.", "The magnetic order is undecided, since the lowest states are too close to rank with confidence. DFT often gives a metal weak moments that the real one lacks, so this one's may not be real."]}, "run_times": {"this_property": ["The learned potential PET-OMat, relaxations and nudged elastic bands for a vacancy's hops, then single points of the smaller cell in MACE-MPA-0 (47 atoms, at least 5 paths, minima and saddles relaxed again with 287 atoms): 3.8 min on 16 vCPUs (AMD EPYC).", "The learned potential PET-OMat, finite-difference Hessian to precondition DFT's steps, 3 runs (47 atoms): 28 to 30 s each on 4 vCPUs (AMD EPYC), summing to 87 s.", "r²SCAN single point, 8 runs (47 atoms, 100 k-points, spin-polarised): 2.9 to 6.7 min each on 16 vCPUs (AMD EPYC), summing to 37 min.", "Together these used 11 vCPU-hours."]}}